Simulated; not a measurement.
{"formula": "BaSr2(PO4)2", "space_group": "R-3m", "property": "Seebeck coefficient against doping and temperature", "of": {"carriers": "electrons"}, "method": {"name": "Boltzmann equation at a constant relaxation time, on r²SCAN's bands with spin–orbit coupling", "program": "The DFT code and BoltzTraP2 26.3.1", "known_error": "In our only tests with gaps over 1 eV in r²SCAN, on three oxides and TiCoSb, whose gaps reach 2.2 eV, it fell short of all 14 measured coefficients, typically by a third."}, "notes": ["BoltzTraP2 interpolated the bands from 114 k-points that symmetry leaves distinct, and misses further points near the edges by about 1 meV.", "Each mass is that of one parabolic band with as many electrons and the same conductivity or Seebeck coefficient.", "The values without an axis are for grains of all orientations side by side.", "While one sign of carrier conducts, the coefficient depends on how the relaxation time changes with energy, and not on its length. The second set of values has scattering in proportion to the density of states, which in doped crystals missed measurements by more, nearly always falling short, and sometimes had the wrong sign.", "The highest power factor is sought among the dopings of 10¹⁷ to 10²¹ per cm³ that give the coefficient the carriers' own sign, and leave the Fermi level within 0.5 eV of the gap.", "Doping only moves the Fermi level in the static crystal's bands, which is crude at 10²¹ per cm³. Phonon drag and polarons are left out, and whether the crystal can be so doped or so heated isn't calculated.", "The remaining notes are on the crystal's structure and ground state.", "The gap in r²SCAN is typically 20 to 30% too narrow, by our tests."], "structure": {"cell": {"a": 5.448, "c": 20.258}, "sites": [["Ba", "3a", 0, 0, 0], ["Sr", "6c", 0, 0, 0.208], ["P", "6c", 0, 0, 0.4101], ["O", "6c", 0, 0, 0.3341], ["O", "18h", 0.1541, 0.8459, 0.5636]], "relaxed_in": "r²SCAN", "starting_structure": "a calculated one from the Materials Project"}, "values": {"net_doping_per_cm3": [1e+18, 1e+19, 1e+20, 1e+21], "seebeck_coefficient_microvolt_per_K": {"300 K": [-628, -430, -235, -66], "600 K": [-700, -501, -304, -116], "900 K": [-742, -543, -345, -154]}, "seebeck_coefficient_with_scattering_by_density_of_states_microvolt_per_K": {"300 K": [-548, -354, -190, -48], "600 K": [-658, -460, -267, -88], "900 K": [-703, -505, -308, -119]}, "seebeck_coefficient_by_axis_microvolt_per_K": {"a": {"300 K": [-639, -441, -247, -73], "600 K": [-714, -516, -318, -128], "900 K": [-757, -559, -361, -168]}, "c": {"300 K": [-615, -417, -221, -54], "600 K": [-680, -481, -284, -94], "900 K": [-716, -517, -319, -126]}}, "conductivity_over_relaxation_time_1e18_per_ohm_m_s": {"300 K": [0.022, 0.22, 2.2, 24], "600 K": [0.023, 0.23, 2.3, 23], "900 K": [0.023, 0.23, 2.3, 22]}, "conductivity_over_relaxation_time_by_axis_1e18_per_ohm_m_s": {"a": {"300 K": [0.018, 0.18, 1.8, 23], "600 K": [0.02, 0.2, 2.1, 23], "900 K": [0.021, 0.21, 2.2, 22]}, "c": {"300 K": [0.032, 0.32, 3.1, 28], "600 K": [0.029, 0.29, 2.9, 25], "900 K": [0.026, 0.26, 2.5, 22]}}, "fermi_level_above_the_conduction_band_bottom_eV": {"300 K": [-0.12, -0.06, 0.01, 0.15], "600 K": [-0.29, -0.17, -0.04, 0.13], "900 K": [-0.48, -0.3, -0.12, 0.11]}, "conductivity_mass_in_electron_masses": {"300 K": [1.3, 1.3, 1.3, 1.2], "600 K": [1.2, 1.2, 1.2, 1.2], "900 K": [1.2, 1.2, 1.2, 1.3]}, "seebeck_mass_in_electron_masses": {"300 K": [2.8, 2.8, 2.8, 2.3], "600 K": [2.5, 2.5, 2.4, 2.2], "900 K": [2.3, 2.3, 2.3, 2.1]}, "highest_power_factor_over_relaxation_time_1e10_W_per_m_K2_s": {"300 K": 15, "600 K": 34, "900 K": 53}, "doping_at_that_power_factor_per_cm3": {"300 K": 3e+20, "600 K": 6e+20, "900 K": 9e+20}, "seebeck_coefficient_at_that_power_factor_microvolt_per_K": {"300 K": -148, "600 K": -160, "900 K": -160}, "gap_of_these_bands_eV": 6.38}, "ground_state": {"method": "r²SCAN", "program": "dft", "energy_above_hull_meV_per_atom": 13, "magnetic_order": "none"}, "notes_on_the_results": {"notes": ["The bands have a gap of 6.38 eV, against a gap of 6.39 eV without spin–orbit coupling.", "Within 0.3 eV of their bottom, the conduction bands have minima at Γ (one valley), at the zone-boundary point k = (0, 0, 1.5) (one valley, 0.02 eV higher) and at the zone-boundary point k = (0, 0, 1.5) (one valley, 0.04 eV higher). Here k is in the reciprocal axes of the conventional cell. Valleys with a barrier of under 15 meV between them count as one."]}, "run_times": {"this_property": ["r²SCAN+SOC single point with band energies, 3 runs (13 atoms, 108 k-points): from 9 s (bands at 21 k-points) to 33 s (bands at 89 k-points) on 16 vCPUs (Intel Xeon), summing to 57 s.", "BoltzTraP2, band interpolation and Boltzmann transport (13 atoms, 14 bands, 114 irreducible k-points): 5 s on 4 vCPUs (AMD EPYC).", "BoltzTraP2, band interpolation and search for valleys (13 atoms, 14 bands, 114 irreducible k-points): 4 s on 4 vCPUs (AMD EPYC).", "Together these used 16 vCPU-minutes."]}}